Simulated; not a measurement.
{"material": "amorphous As₃₁Ge₂₈Se₂₅Te₁₆", "family": "infrared chalcogenide glasses", "design": {"base": "Ge", "second": "Se", "second_percent": 25, "third": "As", "third_percent": 31, "fourth": "Te", "fourth_percent": 16}, "nominal_atomic_percent": {"As": 31.0, "Ge": 28.0, "Se": 25.0, "Te": 16.0}, "method": "One cell of this glass, which learned potentials quenched from the melt and DFT then relaxed. One cell's values scatter about the glass's. The melts were cooled under a load, which was chosen to bring six trial glasses near their measured densities. So fast a quench leaves more disorder than a real glass has, and the composition may really crystallise or unmix. VASP then calculated the cells in r²SCAN+rVV10 at one k-point, without spin. A cell counts as relaxed if no force is over 0.15 eV/Å. A learned potential proposes how the ions follow a strain or a field, and directions in which it slides are pinned. That can leave one cell's modulus a fifth too high. The moduli are Voigt's averages, an upper bound. Neighbours are counted within 0.4 Å of the sum of their covalent radii but not across four-membered rings, and their means are over the atoms. The mean bond length averages each kind of bond's median. The formation energy is from the elements' crystals and molecules, whose runs had their own cutoff and k-meshes, with no correction. The electrons' responses are plain r²SCAN's. The spectrum is of independent electrons on a finer mesh, with the empty bands raised by HSE06's shift. Tauc's line is fitted where α is 100,000 to 400,000 per cm. The index is at 1550 nm, from that spectrum alone. The index leaves out the defects' absorption, below the Tauc gap or under 0.25 eV in r²SCAN. A nearly gapless cell's index can be a fifth from the others'.", "check_against_measurements": {"summary": "Against measurements on chalcogenide films and glasses, this method's mean error, and its root-mean-square error in a change, were: density 3% low and 4% (32 cases, and 1 with no value); Young's modulus 14% low and 20% (32 cases); index 7% high and 11% (18 cases); dielectric constant κ 4% high and 24% (8 cases, and 2 with no value); Tauc gap 22% low and 29% (27 cases). Over amorphous materials of all sorts, they were 1% high and 2% for 50 bond lengths, and 1% high and 13% for 53 coordination numbers. Between like materials the Tauc gap did no better than predicting no change. There were too few cases to judge dielectric constant κ. No formation energy or thermal conductivity was compared.", "properties": {"density": {"bar": "met", "least_change_taken_as_resolved": "10%"}, "Young's modulus": {"bar": "missed, with an error in a change of 20%, against a bar of 13% and 44% for predicting no change", "least_change_taken_as_resolved": "22%"}, "refractive index": {"bar": "missed, with an error in a change of 11%, against a bar of 3.5% and 22% for predicting no change", "least_change_taken_as_resolved": "13%"}, "mean bond length": {"bar": "missed, with an error in a change of 2.7% among films, against a bar of 2% and 22% for predicting no change", "least_change_taken_as_resolved": "4%"}, "mean coordination number": {"bar": "missed, with an error in a change of 13% (15% among films), against a bar of 10% and 69% for predicting no change", "least_change_taken_as_resolved": "17%"}}, "failed": {"Tauc gap, between like materials": "an error in a change of 29%, against a bar of 9% and 24% for predicting no change"}}, "doubts": ["Its gap in r²SCAN is under 0.25 eV on the spectrum's finer mesh, and defect levels often inflate such a cell's ε∞, which here is 11.4."], "atoms_in_the_cell": {"As": 30, "Ge": 27, "Se": 24, "Te": 16}, "density_g_per_cm3": 4.885, "youngs_modulus_gpa": 26.071, "mean_coordination": 2.907, "mean_bond_length_angstrom": 2.494, "formation_energy_ev_per_atom": -0.021, "static_dielectric_constant": 16.125, "refractive_index": 3.707, "tauc_gap_ev": 0.852, "bulk_modulus_gpa": 19.3, "shear_modulus_gpa": 10.225, "electronic_dielectric_constant": 11.377, "hse06_gap_between_levels_at_gamma_ev": 0.619, "failures": [], "structure_from_the_learned_potential": {"cubic_cell_side_angstrom": 14.011, "positions_angstrom": {"As": [[11.478, 4.12, 7.202], [0.206, 10.394, 1.255], [12.705, 4.674, 11.155], [6.513, 6.585, 5.752], [1.198, 4.139, 8.01], [0.52, 0.158, 0.207], [7.607, 4.403, 5.969], [5.232, 3.689, 13.556], [2.843, 5.868, 4.716], [4.765, 10.187, 11.868], [13.424, 12.664, 1.802], [13.782, 2.489, 11.646], [6.329, 12.484, 1.761], [4.724, 12.449, 8.709], [2.259, 5.586, 11.834], [0.822, 12.396, 12.569], [6.077, 6.588, 1.547], [5.905, 4.246, 4.189], [7.375, 4.536, 2.191], [7.437, 10.329, 7.032], [13.106, 5.208, 8.742], [4.997, 10.263, 7.586], [10.402, 10.406, 13.767], [13.564, 13.101, 10.572], [3.306, 2.157, 13.67], [4.048, 5.26, 1.088], [1.628, 7.898, 3.932], [6.549, 9.325, 13.345], [6.412, 6.88, 13.103], [9.179, 5.844, 3.259]], "Ge": [[9.859, 8.501, 5.233], [12.114, 1.823, 7.841], [11.246, 10.24, 6.552], [5.379, 1.764, 4.438], [2.51, 11.535, 3.25], [12.903, 10.07, 10.166], [11.099, 4.224, 3.724], [13.396, 10.682, 5.308], [6.029, 12.175, 4.194], [12.605, 1.688, 13.663], [8.609, 9.669, 12.029], [12.621, 9.159, 13.791], [1.32, 3.678, 13.133], [10.932, 0.6, 4.045], [6.075, 11.912, 10.704], [6.048, 0.195, 7.588], [13.556, 7.373, 7.144], [12.295, 3.19, 1.64], [8.798, 6.363, 13.071], [4.02, 0.961, 1.66], [11.825, 13.914, 6.266], [6.367, 3.381, 7.862], [10.599, 3.57, 10.61], [11.087, 12.566, 0.954], [9.902, 6.94, 1.218], [4.024, 0.783, 11.815], [4.372, 4.351, 11.334]], "Se": [[9.648, 4.589, 8.664], [3.591, 2.412, 10.164], [4.511, 2.029, 6.909], [2.69, 12.991, 11.11], [12.984, 1.42, 3.181], [3.891, 12.531, 1.247], [11.73, 8.814, 8.506], [9.443, 2.408, 4.008], [3.886, 12.538, 5.063], [7.541, 1.547, 8.841], [12.818, 9.785, 3.15], [13.739, 8.545, 11.754], [2.99, 6.924, 13.65], [3.037, 1.929, 3.492], [9.676, 7.667, 11.265], [10.657, 12.338, 7.567], [11.029, 1.294, 9.923], [9.824, 12.693, 2.998], [0.569, 11.38, 9.169], [11.579, 11.776, 11.138], [0.511, 1.847, 7.885], [0.763, 5.009, 5.738], [11.907, 7.114, 5.371], [8.268, 11.098, 10.154]], "Te": [[9.0, 3.766, 12.668], [4.516, 8.741, 9.704], [8.23, 7.864, 7.53], [6.455, 13.988, 12.219], [7.622, 13.661, 5.603], [6.659, 1.1, 1.721], [3.619, 9.089, 2.717], [0.744, 4.156, 1.609], [1.538, 9.38, 6.111], [6.778, 9.744, 4.552], [9.187, 9.367, 1.8], [6.182, 5.29, 9.705], [0.207, 13.119, 5.636], [10.343, 0.403, 13.323], [4.141, 6.352, 6.958], [12.446, 6.801, 0.85]]}}, "structure_relaxed_by_dft": {"cubic_cell_side_angstrom": 14.042, "positions_angstrom": {"As": [[11.535, 4.152, 7.298], [0.26, 10.447, 1.265], [12.635, 4.722, 11.25], [6.513, 6.485, 5.667], [1.189, 4.104, 8.184], [0.519, 0.199, 0.239], [7.667, 4.319, 5.928], [5.101, 3.719, 13.766], [2.766, 5.727, 4.852], [4.803, 10.218, 11.741], [13.493, 12.72, 1.817], [13.757, 2.54, 11.662], [6.4, 12.437, 1.558], [4.73, 12.505, 8.693], [2.32, 5.615, 11.752], [0.933, 12.393, 12.727], [6.135, 6.699, 1.468], [5.948, 4.279, 4.124], [7.41, 4.595, 2.08], [7.537, 10.422, 6.886], [13.134, 5.207, 8.872], [5.08, 10.359, 7.496], [10.441, 10.488, 13.798], [13.66, 13.211, 10.808], [3.192, 2.191, 13.982], [4.0, 5.468, 1.131], [1.446, 7.728, 4.117], [6.554, 9.419, 13.324], [6.452, 6.955, 13.052], [9.183, 5.852, 3.256]], "Ge": [[9.971, 8.485, 5.249], [12.132, 1.847, 7.94], [11.289, 10.323, 6.493], [5.191, 1.795, 4.377], [2.686, 11.293, 2.737], [12.912, 10.212, 10.201], [11.079, 4.215, 3.692], [13.49, 10.734, 5.294], [6.05, 12.118, 3.965], [12.637, 1.718, 13.721], [8.624, 9.766, 11.998], [12.661, 9.249, 13.81], [1.393, 3.678, 13.07], [11.045, 0.661, 4.041], [6.113, 12.014, 10.671], [6.072, 0.181, 7.517], [13.588, 7.516, 7.412], [12.406, 3.246, 1.655], [8.848, 6.452, 13.131], [3.26, 0.579, 2.068], [11.883, 14.023, 6.283], [6.484, 3.315, 7.891], [10.552, 3.584, 10.658], [11.157, 12.585, 1.028], [9.931, 7.018, 1.254], [3.981, 0.839, 12.103], [4.41, 4.322, 11.442]], "Se": [[9.653, 4.623, 8.693], [3.578, 2.384, 10.332], [4.569, 2.085, 7.043], [2.691, 13.108, 11.205], [13.137, 1.509, 3.252], [4.265, 11.684, 0.831], [11.699, 8.959, 8.573], [9.46, 2.354, 3.708], [3.829, 12.514, 4.596], [7.739, 1.429, 8.681], [12.957, 9.704, 3.17], [13.869, 8.734, 11.777], [2.943, 7.014, 13.571], [2.842, 2.21, 3.789], [9.778, 7.756, 11.339], [10.624, 12.415, 7.469], [11.029, 1.299, 10.012], [10.103, 12.598, 3.196], [0.478, 11.595, 9.181], [11.611, 11.907, 11.221], [0.49, 1.811, 8.086], [0.702, 4.92, 5.948], [12.019, 7.135, 5.536], [8.339, 11.247, 10.145]], "Te": [[9.103, 3.837, 12.834], [4.837, 8.74, 9.571], [8.22, 7.949, 7.466], [6.46, 0.026, 12.242], [7.536, 13.665, 5.446], [6.041, 0.998, 1.673], [3.478, 8.684, 2.781], [0.785, 4.308, 1.495], [1.57, 9.433, 6.145], [6.755, 9.682, 4.475], [9.149, 9.448, 1.76], [6.31, 5.138, 9.842], [0.231, 13.173, 5.605], [10.339, 0.466, 13.563], [4.203, 6.3, 6.977], [12.481, 6.868, 0.805]]}}, "run_times": ["melt and quench on a learned NEP in LAMMPS, and an anneal on PET-MAD-S 1.6, 6 runs (97 to 103 atoms): 826 to 996 s each on 4 vCPUs (AMD EPYC, Intel Xeon).", "r²SCAN+rVV10 relaxation in VASP, 6 runs (97 to 103 atoms): 341 to 1,069 s each on 16 vCPUs (AMD EPYC, Intel Xeon).", "r²SCAN response to a field in VASP, 4 runs (97 to 103 atoms): 1,188 to 3,078 s each on 16 vCPUs (AMD EPYC, Intel Xeon).", "r²SCAN+rVV10 force constants in VASP, 4 runs (97 to 103 atoms): 431 to 628 s each on 16 vCPUs (AMD EPYC, Intel Xeon).", "r²SCAN+rVV10 elastic constants in VASP, 6 runs (97 to 103 atoms): 643 to 1,294 s each on 16 vCPUs (AMD EPYC, Intel Xeon).", "HSE06 levels in VASP, 4 runs (97 to 103 atoms): 194 to 292 s each on 16 vCPUs (AMD EPYC, Intel Xeon).", "r²SCAN optical spectrum in VASP, 4 runs (97 to 103 atoms): 393 to 753 s each on 16 vCPUs (AMD EPYC, Intel Xeon)."]}